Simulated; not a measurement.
{"formula": "PdCu3", "space_group": "Pm-3m", "property": "surface energy and work function", "of": {"face": "(1 0 0)", "terminations": ["PdCu, with 2 Cu at 1.84 Å beneath it as cut", "2 Cu, with PdCu at 1.84 Å beneath it as cut"]}, "method": {"name": "r²SCAN on a slab", "program": "dft", "known_error": "In our r²SCAN tests, work functions were 0.2 eV too low on average and up to 0.7 (37 faces of 16 crystals), and five elements' mean surface energies within 21% of measurement; compounds' are untested."}, "notes": ["The surface stress is rough: in our test on one face of a metal, it went from 0.8 to 1.9 N/m with the mesh and the thickness.", "The cut breaks 29.7 Cu–Cu (2.60 Å) and 29.7 Pd–Cu (2.60 Å) bonds per nm², for the two new faces together.", "The slab's two sides differ, so its energy and stress are their means, and any pair of numbers is in the order of the terminations.", "The slab is bare and stoichiometric. A learned potential (PET-OMat) chose its cut and starting positions, from which r²SCAN relaxed it, with its middle held. A reconstruction may have been missed, and no other thickness was tried."], "structure": {"cell": {"a": 3.673}, "sites": [["Pd", "1a", 0, 0, 0], ["Cu", "3c", 0, 0.5, 0.5]], "relaxed_in": "r²SCAN", "starting_structure": "a measured one from the Crystallography Open Database", "slab": {"atoms": 16, "thickness_A": 14.7, "surface_cell": {"a": 3.67, "b": 3.67, "gamma": 90.0}}}, "values": {"mean_surface_energy_J_per_m2": 1.75, "work_function_eV": [4.86, 4.56], "mean_tensile_surface_stress_averaged_over_directions_N_per_m": 1.9, "outer_atoms_move_out_from_slab_middle_A": [{"Pd": 0.02, "Cu": -0.12}, {"Cu": -0.05}]}, "ground_state": {"method": "r²SCAN", "program": "dft", "energy_above_hull_meV_per_atom": 0, "magnetic_order": "none"}, "run_times": {"this_property": ["The learned potential PET-OMat, first guess at the structure, which DFT may not use (4 atoms): 10 s on 4 vCPUs (AMD EPYC).", "The learned potential PET-OMat, screening and relaxations of candidate slabs, 3 runs (at most 112 atoms): from 25 s (1 face) to 88 s (8 faces) on 16 vCPUs (AMD EPYC), summing to 2.7 min.", "r²SCAN relaxation in a fixed cell, 4 runs (cell with vacuum, 4 steps): from 51 s (16 atoms, 100 k-points) to 5.4 min (48 atoms, 35 k-points) on 16 vCPUs, summing to 10 min.", "r²SCAN single point, 3 runs (cell with vacuum): from 20 s (28 atoms, 121 k-points) to 2.2 min (48 atoms, 88 k-points) on 16 vCPUs (AMD EPYC), summing to 3.5 min.", "r²SCAN single point, 5 runs: from 21 s (4 atoms, 4,050 k-points) to 1.9 min (16 atoms, 225 k-points, cell with vacuum) on 4 vCPUs, summing to 5.6 min.", "Together these used 4.8 vCPU-hours.", "These runs were for 4 cuts of its faces together."]}}